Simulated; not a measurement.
{"formula": "Ca2AcCuS4", "space_group": "Cmcm", "property": "relaxed structure and formation energy", "method": {"name": "r²SCAN", "program": "dft", "known_error": "On compounds other than oxides and halides in our tests, it missed measured formation enthalpies by 0.06 eV per atom and volumes by 1.6% on average."}, "notes": ["A learned potential took the relaxation's first steps, and DFT finished it. No distortion of lower symmetry was looked for, except any that an order of spins or orbitals brings, so the crystal may be unstable against one.", "The values with spin–orbit coupling rest on a further run, with no atom moved. All the others leave it out.", "The hull is built from a list of measured and predicted phases of these elements, in the same method. Most of those were relaxed by a learned potential and then loosely by DFT, which in a few left the potential's cell as it was.", "In our tests the cohesive energies of 22 transition metals missed by 0.4 eV per atom on average, and a compound carries its elements' errors in proportion.", "A label such as S1 counts that element's sites, in the structure's order.", "The formation energy is relative to fcc Ca, fcc Cu, fcc Ac and orthorhombic S₈.", "Our list of phases has no other structure of this formula, so none was compared.", "Actinium has no stable isotope, so this crystal is radioactive.", "r²SCAN puts Cu's and Ag's filled d levels too high, so such a compound's gap is typically 0.6 to 1.1 eV too narrow, and can close."], "values": {"formation_energy_eV_per_atom": -2.068, "energy_above_hull_meV_per_atom": 16, "cohesive_energy_eV_per_atom": 4.99, "band_gap_eV": 1.54, "gap_is_direct": false, "least_direct_gap_eV": 1.68, "density_g_per_cm3": 4.56, "volume_Å3_per_atom": 22.7, "magnetic_order": "none", "formation_energy_with_spin_orbit_eV_per_atom": -2.065, "band_gap_with_spin_orbit_eV": 1.55, "least_direct_gap_with_spin_orbit_eV": 1.68, "dimensions_of_bonding": 3, "is_polar": false, "nearest_neighbours_Å": {"Cu–S": 2.33, "Ca–S": 2.76, "Ac–S": 3.01}, "neighbours": {"Ca": "6 S at 2.76 to 2.89 Å [CaS₆ octahedron, angles 86 to 93°]", "Cu": "4 S (2 at 2.33 and 2 at 2.37 Å), 4 Ca at 3.34 Å and 1 Ac at 3.50 Å [CuS₄ tetrahedron, angles 96 to 116°]", "Ac": "8 S (2 at 3.01, 4 at 3.06 and 2 at 3.74 Å) and 3 Cu (1 at 3.50 and 2 at 3.67 Å) [1 more S at 4.32 Å]", "S1": "4 Ca at 2.76 Å and 2 Ac at 3.74 Å", "S2": "2 Cu at 2.37 Å (116° apart), 2 Ca at 2.81 Å and 2 Ac at 3.01 Å", "S3": "1 Cu at 2.33 Å, 3 Ca (1 at 2.79 and 2 at 2.89 Å) and 2 Ac at 3.06 Å"}, "shortest_distances_of_other_pairs_Å": {"Ca–Ca": 3.79}, "lowest_mixture_of_other_formulas": [{"formula": "CaS", "space_group": "Fm-3m", "share_of_atoms": 0.5, "formation_energy_eV_per_atom": -2.461, "structure_is_from": "the Materials Project"}, {"formula": "AcCuS2", "space_group": "Pnma", "share_of_atoms": 0.5, "formation_energy_eV_per_atom": -1.707, "structure_is_from": "our own calculations"}], "energy_above_that_mixture_meV_per_atom": 16}, "structure": {"cell": {"a": 4.024, "b": 13.132, "c": 13.746}, "sites": [["Ca", "8f", 0, 0.3687, 0.0574], ["Cu", "4c", 0, 0.8456, 0.25], ["Ac", "4c", 0, 0.112, 0.25], ["S", "4a", 0, 0, 0], ["S", "4c", 0, 0.4412, 0.25], ["S", "8f", 0, 0.2731, 0.6236]], "relaxed_in": "r²SCAN", "before_relaxation": {"source": "a calculated one from the Alexandria database", "space_group": "Cmcm", "cell": {"a": 4.031, "b": 13.157, "c": 13.805}, "sites": [["Ca", "8f", 0, 0.3691, 0.0578], ["Cu", "4c", 0, 0.8461, 0.25], ["Ac", "4c", 0, 0.1127, 0.25], ["S", "4a", 0, 0, 0], ["S", "4c", 0, 0.4429, 0.25], ["S", "8f", 0, 0.2738, 0.6238]]}}, "notes_on_the_results": {"notes": ["Through its 6 S, Ca shares edges with 5 Ca, 2 Cu and 5 Ac, and corners with 3 Ca (Ca–S–Ca 140 to 180°), 1 Cu and 2 Ac. Through its 4 S, Cu shares edges with 4 Ca and 3 Ac, and corners with 2 Ca, 2 Cu (Cu–S–Cu 116°) and 2 Ac. Through its 8 S, Ac shares faces with 2 Ac, edges with 10 Ca and 3 Cu, and corners with 4 Ca, 2 Cu and 2 Ac.", "No moments survive from a start with parallel spins.", "The band gap is indirect, from Γ to the zone-boundary point k = (0, 1, 0). The least direct gap lies at the zone-boundary point k = (0, 1, 0). Here k is in the reciprocal axes of the conventional cell."]}, "run_times": {"relaxation_and_ground_state": ["The learned potential PET-MAD, first guess at the structure, which DFT may not use (16 atoms): 11 s on 4 vCPUs (Intel Xeon).", "r²SCAN single point, 3 runs (16 atoms): from 23 s (20 k-points) to 81 s (24 k-points, spin-polarised) on 4 vCPUs (Intel Xeon), summing to 2.5 min.", "r²SCAN relaxation (16 atoms, 24 k-points, 7 steps): 96 s on 4 vCPUs (Intel Xeon).", "r²SCAN single point with band energies (16 atoms, 24 k-points, bands at 61 k-points): 16 s on 16 vCPUs (Intel Xeon).", "r²SCAN single point with band energies (16 atoms, 24 k-points, bands at 10 k-points): 36 s on 4 vCPUs (Intel Xeon).", "r²SCAN+SOC single point with band energies (16 atoms, 20 k-points, bands at 9 k-points): 39 s on 16 vCPUs (AMD EPYC).", "Together these used 34 vCPU-minutes."]}}